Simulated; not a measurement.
{"formula": "Sc3Ir5B2", "space_group": "P4/mbm", "property": "relaxed structure and formation energy", "method": {"name": "r²SCAN", "program": "our DFT code", "known_error": "On alloys and other crystals with few anions or none in our tests, it missed measured formation enthalpies by 0.05 eV per atom and volumes by 1.5% on average. Its competing phases and elements may have used any of our builds. Put on one zero, their energies agreed within 0.13 meV per atom in nine of ten, but about one magnetic run in fifty ended in another state."}, "notes": ["A learned potential took the relaxation's first steps, and DFT finished it. No distortion of lower symmetry was looked for, except any that an order of spins or orbitals brings, so the crystal may be unstable against one.", "The values with spin–orbit coupling rest on a further run, with no atom moved. All the others leave it out. In our tests on six compounds, our DFT code and VASP differed by 0.01 eV per atom on average in the coupling's effect on the formation energy.", "The hull is built from a list of measured and predicted phases of these elements, in the same method. Most of those were relaxed by a learned potential and then loosely by DFT, which in a few left the potential's cell as it was.", "In our tests the cohesive energies of 22 transition metals missed by 0.4 eV per atom on average, and a compound carries its elements' errors in proportion.", "The states at the Fermi level are averaged over about 0.1 eV.", "A label such as Sc1 counts that element's sites, in the structure's order.", "The formation energy is relative to hcp Sc (ferromagnetic in r²SCAN, unlike the real metal; the moments lower that metal by about 40 meV per Sc atom), fcc Ir and α-rhombohedral B.", "Our list of phases has no other structure of this formula, so none was compared.", "The relaxed crystal is itself among the listed phases, one from the Materials Project."], "values": {"formation_energy_eV_per_atom": -0.961, "energy_above_hull_meV_per_atom": 0, "cohesive_energy_eV_per_atom": 6.97, "band_gap_eV": 0.0, "states_at_fermi_level_per_eV_per_atom": 0.14, "unenhanced_sommerfeld_coefficient_mJ_per_K2_per_mol_of_atoms": 0.33, "density_g_per_cm3": 13.29, "volume_Å3_per_atom": 13.97, "magnetic_order": "none", "formation_energy_with_spin_orbit_eV_per_atom": -0.942, "band_gap_with_spin_orbit_eV": 0.0, "states_at_fermi_level_with_spin_orbit_per_eV_per_atom": 0.13, "dimensions_of_bonding": 3, "is_polar": false, "nearest_neighbours_Å": {"Ir–B": 2.18, "Sc–Ir": 2.71, "Sc–B": 2.72}, "neighbours": {"Sc1": "8 Ir at 2.71 Å and 6 Sc (2 at 3.06 and 4 at 3.52 Å)", "Sc2": "3 B (1 at 2.72 and 2 at 2.91 Å), 10 Ir (2 at 2.84, 4 at 2.89 and 4 at 2.97 Å) and 4 Sc (2 at 3.06 and 2 at 3.52 Å)", "Ir1": "4 B at 2.25 Å, 6 Ir (4 at 2.73 and 2 at 3.06 Å) and 4 Sc at 2.84 Å", "Ir2": "2 B at 2.18 Å (89° apart), 6 Sc (2 at 2.71, 2 at 2.89 and 2 at 2.97 Å) and 4 Ir (1 at 2.73, 1 at 2.80 and 2 at 3.06 Å)", "B": "6 Ir (4 at 2.18 and 2 at 2.25 Å) and 3 Sc (1 at 2.72 and 2 at 2.91 Å)"}, "lowest_mixture_of_other_formulas": [{"formula": "Sc2Ir5B3", "space_group": "P4/mbm", "share_of_atoms": 0.667, "formation_energy_eV_per_atom": -0.839, "structure_is_from": "our own calculations"}, {"formula": "ScIr", "space_group": "Pm-3m", "share_of_atoms": 0.333, "formation_energy_eV_per_atom": -1.122, "structure_is_from": "the Materials Project"}], "energy_above_that_mixture_meV_per_atom": -28}, "structure": {"cell": {"a": 9.561, "c": 3.056}, "sites": [["Sc", "2a", 0, 0, 0], ["Sc", "4g", 0.1766, 0.6766, 0], ["Ir", "2c", 0, 0.5, 0.5], ["Ir", "8j", 0.0704, 0.2228, 0.5], ["B", "4g", 0.3776, 0.8776, 0]], "relaxed_in": "r²SCAN", "before_relaxation": {"source": "a calculated one from the Materials Project", "space_group": "P4/mbm", "cell": {"a": 9.583, "c": 3.058}, "sites": [["Sc", "2a", 0, 0, 0], ["Sc", "4g", 0.1767, 0.6767, 0], ["Ir", "2c", 0, 0.5, 0.5], ["Ir", "8j", 0.0703, 0.2227, 0.5], ["B", "4g", 0.3777, 0.8777, 0]]}}, "notes_on_the_results": {"notes": ["No lower state came from starting with parallel or opposed spins.", "It has no gap, as the valence and conduction bands overlap, by at least 0.37 eV.", "With spin–orbit coupling it has no gap, as the valence and conduction bands overlap by at least 0.24 eV. Without it there is none, as they overlap by at least 0.37 eV. The two overlaps come from different k-points, so a change in them needn't all be the coupling's."]}, "run_times": {"relaxation_and_ground_state": ["The learned potential PET-MAD, first guess at the structure, which DFT may not use (20 atoms): 15 s on 4 vCPUs (AMD EPYC).", "Our DFT code, r²SCAN single point, 6 runs (20 atoms): from 15 s (108 k-points, light settings) to 45 s (32 k-points, spin-polarised) on 4 vCPUs, summing to 3.0 min.", "Our DFT code, r²SCAN single point, 5 runs: from 10 s (20 atoms, 108 k-points, spin-polarised, light settings) to 29 s (40 atoms, 56 k-points, spin-polarised, light settings) on 16 vCPUs, summing to 1.7 min.", "Our DFT code, r²SCAN relaxation (20 atoms, 144 k-points, 6 steps): 13 s on 16 vCPUs (AMD EPYC).", "Our DFT code, r²SCAN single point with band energies, 4 runs (20 atoms, 144 k-points): from 9 s (bands at 28 k-points) to 34 s (bands at 291 k-points) on 16 vCPUs (AMD EPYC), summing to 71 s.", "Our DFT code, r²SCAN single point with density of states (20 atoms, 90 k-points, 720-point k-mesh for the density of states): 14 s on 16 vCPUs (AMD EPYC).", "Our DFT code, r²SCAN+SOC single point with density of states (20 atoms, 90 k-points, 720-point k-mesh for the density of states): 64 s on 16 vCPUs (AMD EPYC).", "Our DFT code, r²SCAN+SOC single point with band energies (20 atoms, 90 k-points, bands at 13 k-points): 24 s on 16 vCPUs (AMD EPYC).", "Together these used 90 vCPU-minutes."]}}